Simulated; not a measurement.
{"formula": "Ba2CoUO6", "space_group": "Fm-3m", "property": "electronic permittivity and Born charges", "method": {"name": "HSE06 perturbation theory, with the ions held, on the structure from r²SCAN+U (U = 2.3 eV on Co and 1 eV on uranium), in its magnetic order and averaged over that order's domains", "program": "dft", "known_error": "In our tests of HSE06 on 15 magnetic insulators, beside four in which it gave no value or didn't finish, the electronic permittivity was typically 6% from the measured one, and no crystal's mean error was much over 10%, except in two compounds of Eu, whose values were 20 and 51% too high."}, "notes": ["The indices and the reflectance, at normal incidence, hold well below the gap and above the vibrations, and the polarisability is by Clausius and Mossotti's relation.", "Tensors have x along a and y in the plane of a and b, and a Born tensor is that of the atom at its site's listed position, with a row for each direction of the field.", "The structure's stability wasn't tested in HSE06.", "The values leave out spin–orbit coupling.", "The remaining notes are on the crystal's structure and ground state.", "In our tests on oxides, the gap in r²SCAN with a U missed measured ones by 0.5 eV on average, and was about as often too wide as too narrow.", "With spin–orbit coupling a gap in r²SCAN+U is usually too narrow, so it needn't be nearer the real one than the gap without.", "r²SCAN+U can choose the wrong magnetic order, or give one to a crystal that really has none."], "values": {"electronic_permittivity": 4.38, "refractive_index": 2.09, "principal_refractive_indices": [2.093, 2.093, 2.093], "birefringence": 0.0, "reflectance_below_the_gap": 0.125, "electronic_polarisability_Å3_per_formula_unit": 18.7, "electronic_permittivity_tensor": [[4.38, 0, 0], [0, 4.38, 0], [0, 0, 4.38]], "born_charges_e": [{"site": "Ba", "mean": 2.76}, {"site": "Co", "mean": 2.82}, {"site": "U", "mean": 5.68}, {"site": "O", "mean": -2.34, "tensor": [[-3.81, 0, 0], [0, -1.6, 0], [0, 0, -1.6]]}]}, "structure": {"cell": {"a": 8.395}, "sites": [["Ba", "8c", 0.25, 0.25, 0.25], ["Co", "4a", 0, 0, 0], ["U", "4b", 0.5, 0.5, 0.5], ["O", "24e", 0.252, 0, 0]], "relaxed_in": "r²SCAN+U (U = 2.3 eV on Co and 1 eV on uranium)", "starting_structure": "a calculated one from the Materials Project"}, "ground_state": {"method": "r²SCAN+U", "program": "dft", "energy_above_hull_meV_per_atom": 0, "magnetic_order": "antiferromagnetic"}, "run_times": {"this_property": ["HSE06 single point (20 atoms, 18 k-points, spin-polarised): 3.0 min on 16 vCPUs (AMD EPYC).", "HSE06 DFPT permittivity and Born charges with their ground state (20 atoms, 18 k-points, spin-polarised): 13 min on 32 vCPUs (Intel Xeon).", "Together these used 8.0 vCPU-hours."]}}